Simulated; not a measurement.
{"formula": "Ag2ScSn3Se6", "space_group": "C2/m", "property": "plasma frequency and Fermi velocity", "method": {"name": "r²SCAN", "program": "The DFT code and BoltzTraP2 26.3.1", "known_error": "In our tests on 28 metals, its plasma frequencies missed the measured ones by 13% in the median and were mostly too high, most of all in the magnets Fe and FeSn, at 1.7 and 2.6 times the measured."}, "notes": ["BoltzTraP2 interpolated the bands from 222 irreducible k-points. The sums over the Fermi surface are at 300 K, without spin–orbit coupling. The plasma frequency is Drude's, unscreened. All electrons are taken to have one mean free path λ, which isn't calculated. Correlations that make electrons heavier are left out."], "structure": {"cell": {"a": 7.079, "b": 12.348, "c": 7.068, "beta": 109.41}, "sites": [["Ag", "4g", 0, 0.3268, 0], ["Sc", "2a", 0, 0, 0], ["Sn", "2d", 0, 0.5, 0.5], ["Sn", "4h", 0, 0.1611, 0.5], ["Se", "4i", 0.2395, 0, 0.7574], ["Se", "8j", 0.2393, 0.156, 0.2289]], "relaxed_in": "r²SCAN", "starting_structure": "a calculated one from the Alexandria database"}, "values": {"plasma_frequency_eV": 2.34, "rms_fermi_velocity_1e5_m_per_s": 4.88, "resistivity_times_mean_free_path_1e-16_ohm_m2": 46.9, "lowest_plasma_frequency_eV": 2.12, "highest_plasma_frequency_eV": 2.6, "resistivity_times_mean_free_path_along_best_axis_1e-16_ohm_m2": 36.9, "resistivity_times_mean_free_path_along_worst_axis_1e-16_ohm_m2": 56.2}, "ground_state": {"method": "r²SCAN", "program": "dft", "energy_above_hull_meV_per_atom": 55, "magnetic_order": "none"}, "notes_on_the_results": {"notes": ["The plasma frequency is 2.60 eV at 9° from [101], 2.28 at 9° from [10−1] and 2.12 along b, with a root mean square of 2.34. On their own k-mesh, these sums have 0.21 states per eV and atom at the Fermi level.", "The resistivity times λ is 36.9 × 10⁻¹⁶ Ω m² at 9° from [101], 52.5 at 8° from [10−1] and 56.2 along b, with a harmonic mean of 46.9."]}, "run_times": {"this_property": ["r²SCAN single point with band energies, 3 runs (12 atoms, 180 k-points): from 7 s (bands at 88 k-points) to 42 s (bands at 320 k-points) on 16 vCPUs (AMD EPYC), summing to 71 s.", "BoltzTraP2, band interpolation and Boltzmann transport, 2 runs (12 atoms, 3 bands): 3 s (88 irreducible k-points) and 3 s (222 irreducible k-points) on 4 vCPUs (AMD EPYC).", "Together these used 19 vCPU-minutes."]}}